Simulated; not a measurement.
{"formula": "Cd2GeSiAs4", "space_group": "I-4", "property": "point defect", "of": {"defect": "In on Cd's site", "site": ["Cd", "2a", 0, 0, 0]}, "method": {"name": "HSE06 supercell at one k-point, with the atoms held where r²SCAN+rVV10 left them after a search in PBEsol, and corrected for its size", "program": "VASP 6.6.1, with our DFT code for the band gap and the permittivities, and pydefect 0.10.1 for the correction", "known_error": "Twenty donors' levels were 0.13 eV from measured ones on average, but the eight deeper than 0.1 eV were 0.3 off and the worst 1.2."}, "notes": ["Charges from +1 to −1 were calculated, in a supercell of 48 atoms whose images lie 10.9 Å apart. There, at one mean-value k-point, away from Γ, VASP relaxed eleven defect structures with PBEsol, and then, with r²SCAN+rVV10, the best at each charge that the defect held. A relaxation stops, often at its first step in the second functional, once it is predicted to gain under 4 meV more in the first or 8 meV in the second, and that gain is counted. One that runs out of steps may have up to 50 meV left. The size correction (after Kumagai and Oba) uses a static permittivity of 14.9 to 15.0 by axis. Of two sites it is on the one that is lowest at a charge of +1, by 0.02 eV in PBEsol. Its other charges were started only there, and on another site its levels may differ.", "Only the nearest neighbours are listed, so longer bonds may be left out.", "A shallow level's depth isn't the hybrid's own, since the model takes its mass and permittivity from the study in r²SCAN."], "caution": "Some of these results are doubtful; see the notes after them.", "structure": {"cell": {"a": 5.927, "c": 11.061}, "sites": [["Cd", "2a", 0, 0, 0], ["Cd", "2c", 0, 0.5, 0.25], ["Ge", "2b", 0, 0, 0.5], ["Si", "2d", 0, 0.5, 0.75], ["As", "8g", 0.2158, 0.2557, 0.6278]], "relaxed_in": "r²SCAN+rVV10", "starting_structure": "a calculated one from the Open Quantum Materials Database"}, "values": {"host_band_gap_eV": 1.01, "stable_charges": [1, 0], "transition_levels": [{"charges": "+1/0", "above_valence_band_eV": 1.01, "below_conduction_band_eV": 0.0, "kind": "shallow donor"}]}, "ground_state": {"method": "r²SCAN+rVV10", "program": "our DFT code", "energy_above_hull_meV_per_atom": 0, "magnetic_order": "none"}, "notes_on_the_results": {"notes": ["VASP then ran HSE06 on two of the defect's structures and on the perfect cell, with the atoms held. Those are the states that were stable in r²SCAN or might become so, and the hybrid hasn't tested any other charge. The valence-band top is the perfect cell's highest level, moved by r²SCAN's step from its k-point to the true top, and the gap of 1.0 eV is HSE06's by our DFT code.", "As the Fermi level rises through the gap, the defect's charge goes from +1 to 0. (+1/0) is shallow: no deeper state of its electron was found, and a hydrogen-like model with a calculated band mass of 0.078 free-electron masses binds it by under 0.01 eV. No negative state was found to be stable in the gap.", "Counting from the valence-band top, the study from r²SCAN+rVV10's energies, in the same gap, has (+1/0) shallow, under 0.01 eV from the conduction-band bottom by a hydrogen-like model.", "At a charge of +1, it has 4 As at 2.64 Å, where Cd had 4 As at 2.63 Å.", "At a charge of −1 the extra electrons spread widely from each of the search's usual starting structures that settled in PBEsol, whose conduction band lies too low. So three distorted starting structures were relaxed again at a k-point where that band lies 0.14 eV higher. The lowest structure that kept those electrons localised wasn't the best at that charge back at the usual k-point. A DX centre isn't ruled out.", "The remaining notes are on the crystal's structure and ground state.", "At its size, the gap in r²SCAN+rVV10 is typically 20 to 40% too narrow, by our tests, and can be under half the real one."]}, "run_times": {"this_property": ["Our DFT code, r²SCAN single point, 2 runs (8 atoms): 8 s (4×4×4 k-mesh) and 16 s (200 k-points) on 4 vCPUs (AMD EPYC).", "Our DFT code, r²SCAN single point with band energies, 3 runs (8 atoms): from 13 s (128 k-points, bands at 3 k-points) to 30 s (128 k-points, bands at 97 k-points) on 4 vCPUs (AMD EPYC), summing to 56 s.", "Our DFT code, HSE06 single point with band energies (8 atoms, 75 k-points, bands at 2 k-points): 71 s on 16 vCPUs (AMD EPYC).", "Our DFT code, r²SCAN DFPT Γ-point phonons, permittivity and Born charges with their ground state (8 atoms, 200 k-points, further k-points of its own for the field's response): 2.4 min on 16 vCPUs (AMD EPYC).", "pydefect, finite-size charge corrections, 12 runs: 2 to 3 s each on 4 vCPUs (AMD EPYC), summing to 32 s.", "Its runs, timed or not, include those on the perfect crystal, and the semilocal search for the defect's structures."]}}